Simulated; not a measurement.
{"film": "amorphous In–Ga oxide (In:Ga = 3:1)", "defect": "an oxygen vacancy", "method": "Plane-wave PAW DFT in VASP 6.6.1, with the potentials In_d, Ga_d_GW, Zn, O and H, at 450 eV, in a periodic amorphous cell of about 72 metal atoms, made self-consistent at the one k-point (¼, ¼, ¼). Each run begins with a rough one in PBEsol, which in a charged cell gives a BRMIX warning, as it starts from neutral atoms. Every run is a single point at a structure that r²SCAN relaxed in our DFT code, in a cell that a learned potential had quenched. A defect's structure is a minimum from a search about one site. It needn't be the lowest there, nor its charge the stable one. The cell has one defect for about 100 O, and a uniform background cancels any charge. Its O are matched to the perfect film's by the least movement, which also names any vacant site, and a distance from the defect is from the nearest of that site and its H. The O K edge is the absorption of X-rays by one O's 1s electron, in the dipole approximation, as the mean of three polarisations. The cell is made self-consistent, without spin, with a whole 1s electron or half of one taken from that O and from the cell, in the meta-GGA r²SCAN or LAK. With that density held, the empty levels are found at four special k-points. A line's energy is its level, plus the cost in total energy of the whole hole in the same functional, plus one constant for each method, which puts crystalline ZnO's highest peak at 537.6 eV, the median of seven published spectra, which span 1.1 eV. Lines are Gaussians, 1 eV wide at half height, and there are no vibrations or excitations of a second electron. Everything is for 528 to 548 eV. The edge is where the cross-section first reaches 0.25 Mb, the mean energy is weighted by it, and a peak is a maximum that stands out by 3% of the highest. An initial-state shift is the depth of r²SCAN's 1s level with no hole, less the mean in the perfect cell. For that, the levels of the half of the atoms that lie furthest from the defect are aligned with the perfect cell's. The O is the hydroxyl's, or at a vacancy the one within 4 Å whose level the vacancy changes most, up or down. It's compared with the O at the same site of the perfect film. A film's spectrum would be the mean over all its O. In, Ga and Zn count as bonded to O within 2.65, 2.35 and 2.5 Å, and to H within 2.45, 2.2 and 2.25, and H to O within 1.3.", "film's_making": "The film is modelled by 8 cubic, periodic and stoichiometric cells of 180 atoms, with no surface and no hydrogen of their own. A learned potential cooled each from a melt, at 10 K/ps from 1,900 to 700 K, at no pressure. r²SCAN relaxed the cells to zero pressure, though a cube keeps a shear stress of about 1 GPa, and aged them: it put a vacancy (neutral, and +2) or a proton at each O, or a hydride beside each metal atom, relaxed, undid that and relaxed again, and kept any form that was over 0.04 eV lower with no O–O or metal–metal bond. A wider search can still find lower ones. A sputtered or ALD film isn't made so, and its structure may differ.", "known_errors": "At three sites in r²SCAN with a whole hole, a 3×3×3 mesh in place of the four k-points changed the cross-section by 1% on average, and moved the edge and peaks by at most 0.1 eV, though a faint peak can come or go. No larger cell was tried, and no second code has repeated a spectrum.", "lab_check": "Six measured peaks of crystalline β-Ga₂O₃, In₂O₃ and Mg(OH)₂ were compared with our nearest ones. On the scale that we had fixed beforehand, from the highest peaks of ZnO and MgO, r²SCAN's with a whole hole were 1.0 eV off on average, or 30% of the peaks' spacing, which misses our bar of 15%. That matched different peaks of MgO, so after seeing the spectra we set the scale here on ZnO alone. On it the miss is 0.5 eV (15%) with a whole hole in either functional, which is no fresh test. Half a hole does as well on the oxides, but gives no separate first peak in the hydroxide. The heights weren't checked, and we found no measured spectrum of a film like these or of a defect.", "series": "O K edges: oxygen vacancies in amorphous In–Ga oxide (In:Ga = 3:1)", "cell": {"name": "cell 7, site 162", "atoms_with_no_defect": "In54 Ga18 O108", "side_Å": 13.26, "film's_density_g/cm³": 6.51}, "charge": "0", "metals_about_the_vacant_site_in_the_perfect_film": "In3Ga", "atoms_within_4_Å_of_the_defect_or_described_below,_by_their_numbers_in_this_cell,_xyz_in_Å": "the vacant site: 0.00 0.00 0.00; In 25: -0.60 -1.21 0.61; In 26: 0.37 1.63 1.67; Ga 58: 0.43 -0.12 -2.50; In 48: 2.41 -0.88 0.05; O 108: 1.30 -1.52 -1.67; O 77: 0.19 2.59 -0.30; In 24: -1.83 1.96 -0.64; O 130: -1.20 0.93 -2.35; O 123: 1.30 -2.08 1.40; O 139: 2.27 0.58 1.64; O 147: -0.11 -0.15 2.91; O 178: -1.92 -1.66 -1.64; O 83: -1.80 1.98 1.50; O 170: -2.62 -1.39 1.45; O 164: 1.54 1.34 -2.64; O 103: -0.99 -3.41 0.21; O 112: -3.63 0.74 -0.07; Ga 64: 1.31 3.12 -1.69; In 16: 1.77 -1.14 3.30; In 11: -3.26 0.60 2.14", "about_this_form": ["In r²SCAN this form's highest filled level lies over the conduction edge or within 0.3 eV of it, so in a larger cell the band may take its electrons.", "The film doesn't go back once this defect is undone, so its changes include a lasting rearrangement."], "O": "atom 108", "is": "the most changed O within 4 Å", "neighbours_(and_how_many_O_each_metal_has)": "Ga at 1.85 Å (4 O), In at 2.14 Å (5 O), In at 2.18 Å (5 O)", "from_the_defect_Å": 2.61, "in_the_perfect_film": "Ga at 1.90 Å (6 O), In at 2.11 Å (5 O), In at 2.18 Å (6 O)", "moved_from_there_Å": 0.2, "initial-state_shift_in_r²SCAN_eV": 0.36, "of_which_the_change_from_the_perfect_film_eV": 0.66, "absorption_in_the_perfect_film": {"cross-section_in_Mb_at_every_0.5_eV_from_528_eV": {"r²SCAN, whole hole": "0.00 0.00 0.00 0.00 0.01 0.03 0.09 0.23 0.45 0.69 0.82 0.82 0.79 0.66 0.53 0.56 0.69 0.76 0.77 0.78 0.80 0.79 0.77 0.73 0.68 0.70 0.65 0.51 0.44 0.38 0.32 0.27 0.24 0.21 0.19 0.20 0.25 0.33 0.37 0.37 0.37", "r²SCAN, half a hole": "0.00 0.00 0.00 0.01 0.03 0.07 0.15 0.28 0.45 0.67 0.80 0.82 0.80 0.73 0.64 0.66 0.74 0.81 0.86 0.89 0.93 0.93 0.91 0.83 0.85 0.95 0.90 0.76 0.63 0.52 0.40 0.34 0.28 0.24 0.23 0.27 0.34 0.39 0.40 0.40 0.38", "LAK, whole hole": "0.00 0.00 0.00 0.00 0.01 0.03 0.10 0.24 0.44 0.67 0.79 0.79 0.78 0.67 0.56 0.59 0.70 0.75 0.75 0.75 0.75 0.74 0.72 0.69 0.64 0.68 0.65 0.52 0.42 0.36 0.31 0.27 0.24 0.21 0.19 0.21 0.26 0.33 0.36 0.36 0.36"}, "peaks_in_eV_(and_Mb)": {"r²SCAN, whole hole": "533.5 (0.83), 538.2 (0.80), 540.5 (0.70)", "r²SCAN, half a hole": "533.3 (0.82), 538.6 (0.93), 540.6 (0.96)", "LAK, whole hole": "533.7 (0.80), 538.0 (0.75), 540.7 (0.68)"}, "edge_eV": {"r²SCAN, whole hole": 531.54, "r²SCAN, half a hole": 531.4, "LAK, whole hole": 531.54}, "mean_energy_eV": {"r²SCAN, whole hole": 538.33, "r²SCAN, half a hole": 538.57, "LAK, whole hole": 538.33}}, "absorption_with_the_defect": {"cross-section_in_Mb_at_every_0.5_eV_from_528_eV": {"r²SCAN, whole hole": "0.00 0.00 0.00 0.00 0.01 0.04 0.12 0.24 0.45 0.81 1.04 0.90 0.79 0.77 0.66 0.62 0.73 0.81 0.75 0.66 0.66 0.67 0.60 0.49 0.43 0.43 0.44 0.45 0.44 0.42 0.38 0.35 0.31 0.29 0.29 0.29 0.31 0.37 0.44 0.45 0.42", "r²SCAN, half a hole": "0.00 0.00 0.00 0.01 0.04 0.10 0.17 0.29 0.49 0.82 1.01 0.93 0.93 0.92 0.77 0.77 0.88 0.91 0.83 0.80 0.83 0.83 0.72 0.59 0.55 0.58 0.61 0.58 0.55 0.49 0.44 0.39 0.35 0.34 0.33 0.34 0.39 0.47 0.48 0.45 0.44", "LAK, whole hole": "0.00 0.00 0.00 0.00 0.01 0.05 0.13 0.25 0.47 0.81 0.99 0.85 0.75 0.76 0.68 0.64 0.74 0.80 0.71 0.63 0.64 0.63 0.54 0.45 0.41 0.41 0.43 0.43 0.41 0.39 0.37 0.34 0.31 0.28 0.28 0.29 0.32 0.38 0.44 0.43 0.41"}, "peaks_in_eV_(and_Mb)": {"r²SCAN, whole hole": "533.0 (1.04), 536.5 (0.81), 547.2 (0.45)", "r²SCAN, half a hole": "533.0 (1.01), 534.2 (0.95), 536.3 (0.92), 538.2 (0.85), 540.9 (0.61), 546.8 (0.48)", "LAK, whole hole": "533.0 (0.99), 536.4 (0.81), 547.2 (0.44)"}, "edge_eV": {"r²SCAN, whole hole": 531.55, "r²SCAN, half a hole": 531.37, "LAK, whole hole": 531.5}, "mean_energy_eV": {"r²SCAN, whole hole": 538.33, "r²SCAN, half a hole": 538.38, "LAK, whole hole": 538.3}}, "change_from_the_perfect_film_eV": {"edge": {"r²SCAN, whole hole": 0.01, "r²SCAN, half a hole": -0.03, "LAK, whole hole": -0.04}, "mean energy": {"r²SCAN, whole hole": 0.0, "r²SCAN, half a hole": -0.18, "LAK, whole hole": -0.03}}, "run_times": ["r²SCAN ground state, with core levels and field gradients, in VASP, 2 runs (179 to 180 atoms): 654 to 897 s each on 16 vCPUs (AMD EPYC, Intel Xeon).", "r²SCAN single point with a core hole, and its absorption at that density, in VASP, 2 runs (179 to 180 atoms): 2,499 to 2,653 s each on 16 vCPUs (AMD EPYC).", "r²SCAN single point with half a core hole, and its absorption at that density, in VASP, 2 runs (179 to 180 atoms): 2,104 to 2,843 s each on 16 vCPUs (Intel Xeon).", "LAK single point with a core hole, and its absorption at that density, in VASP, 2 runs (179 to 180 atoms): 2,365 to 2,789 s each on 16 vCPUs (AMD EPYC, Intel Xeon).", "LAK ground state, with core levels and field gradients, in VASP, 2 runs (179 to 180 atoms): 577 to 831 s each on 16 vCPUs (AMD EPYC, Intel Xeon)."]}